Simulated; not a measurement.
{"series": "Core levels of the products of the adsorption of SiH3(NMe2) on metals with adsorbed O", "what_changes": "the metal, with its usual cover of O", "about": "These values are gathered from the members' own records, and the series may have further members that aren't given here. A pair of members is compared in the methods that have both. The methods disagree on it if two put it in opposite orders, each by more than any stated margin, and it's otherwise too close to tell if one is within that margin. Signs are counted likewise. A percentage is null where the mean size is within the margin. Agreement between methods doesn't show that they're right.", "quantities": [{"quantity": "Si 2p3/2 binding energy from the Fermi level, in eV", "methods_and_checks": ["Plane-wave PAW DFT in VASP 6.6.1, as the difference of total energies with and without a core hole, corrected on a surface for the hole's periodic images. Each functional takes the same structure, which r²SCAN+rVV10 in our DFT code relaxed, mostly from a learned potential's proposal. Each element's binding energies are tied to one measured line, so the functionals' agreement on their size shows little, and it's their changes between members that test them. The runs have a frozen core, and on our test molecules r²SCAN's 2p shifts of Al, Si, P and S were on average 6 to 7% larger than all-electron PySCF's, by up to 0.6 eV, and some metals' were off by as large a share or more. A small shift whose initial- and final-state parts nearly cancel can be off by a larger one. A member with unlike atoms of an element gives the sort that its note names. Unless the quantity names an element, that atom can be of another element from one member to the next, as the one that binds comes first. Outside metals each face has its own zero, its vacuum level, so a change of binding energy between faces includes that of their potentials, and spectra wouldn't show it as it stands. Members can differ in their site and coverage, and their own records have the known errors."], "members": [{"member": "Mo(110), with half a layer of O in threefold hollows (2×1)", "note": "2p3/2 of Si in C2H8NSi, bonded to 2 H and N, and to O of the surface; its sort is unchecked against measurements", "r²SCAN": 101.81, "RPBE": 101.76, "PBEsol": 101.67}, {"member": "Ru(0001), with a quarter layer of O in hcp hollows (2×2)", "note": "2p3/2 of Si in C2H7NSi, bonded to N and H, and to 3 Ru of the surface; its sort is unchecked against measurements", "r²SCAN": 99.78, "RPBE": 99.82, "PBEsol": 99.87}, {"member": "Ir(111), with a quarter layer of O in fcc hollows (2×2)", "note": "2p3/2 of Si in C2H7NSi, bonded to H and N, and to O and Ir of the surface; its sort is unchecked against measurements", "r²SCAN": 100.25, "RPBE": 100.29, "PBEsol": 100.26}], "agreement": {"margin": 0.1, "all methods": {"on_each_member's_sign": {"agree": 3, "disagree": 0}, "on_each_pair's_order": {"agree": 3, "disagree": 0}}, "RPBE against r²SCAN": {"on_each_member's_sign": {"agree": 3, "disagree": 0}, "on_each_pair's_order": {"agree": 3, "disagree": 0}, "mean_difference": 0.01, "mean_absolute_difference_as_percent_of_the_mean_size": 0.0, "mean_absolute_difference_in_changes_between_members_as_percent_of_their_mean_size": 4.4}, "PBEsol against r²SCAN": {"on_each_member's_sign": {"agree": 3, "disagree": 0}, "on_each_pair's_order": {"agree": 3, "disagree": 0}, "mean_difference": -0.0133, "mean_absolute_difference_as_percent_of_the_mean_size": 0.1, "mean_absolute_difference_in_changes_between_members_as_percent_of_their_mean_size": 11.3}}}, {"quantity": "shift from free SiH3(NMe2)'s Si bonded to 3 H and N, in eV", "methods_and_checks": ["Plane-wave PAW DFT in VASP 6.6.1, as the difference of total energies with and without a core hole, corrected on a surface for the hole's periodic images. Each functional takes the same structure, which r²SCAN+rVV10 in our DFT code relaxed, mostly from a learned potential's proposal. Each element's binding energies are tied to one measured line, so the functionals' agreement on their size shows little, and it's their changes between members that test them. The runs have a frozen core, and on our test molecules r²SCAN's 2p shifts of Al, Si, P and S were on average 6 to 7% larger than all-electron PySCF's, by up to 0.6 eV, and some metals' were off by as large a share or more. A small shift whose initial- and final-state parts nearly cancel can be off by a larger one. A member with unlike atoms of an element gives the sort that its note names. Unless the quantity names an element, that atom can be of another element from one member to the next, as the one that binds comes first. Outside metals each face has its own zero, its vacuum level, so a change of binding energy between faces includes that of their potentials, and spectra wouldn't show it as it stands. Members can differ in their site and coverage, and their own records have the known errors."], "members": [{"member": "Mo(110), with half a layer of O in threefold hollows (2×1)", "note": "2p3/2 of Si in C2H8NSi, bonded to 2 H and N, and to O of the surface; counted from free SiH3(NMe2)'s Si bonded to 3 H and N; its sort is unchecked against measurements", "r²SCAN": 0.2, "RPBE": 0.0, "PBEsol": 0.14}, {"member": "Ru(0001), with a quarter layer of O in hcp hollows (2×2)", "note": "2p3/2 of Si in C2H7NSi, bonded to N and H, and to 3 Ru of the surface; counted from free SiH3(NMe2)'s Si bonded to 3 H and N; its sort is unchecked against measurements", "r²SCAN": -1.72, "RPBE": -1.82, "PBEsol": -1.51}, {"member": "Ir(111), with a quarter layer of O in fcc hollows (2×2)", "note": "2p3/2 of Si in C2H7NSi, bonded to H and N, and to O and Ir of the surface; counted from free SiH3(NMe2)'s Si bonded to 3 H and N; its sort is unchecked against measurements", "r²SCAN": -0.75, "RPBE": -0.9, "PBEsol": -0.69}], "agreement": {"margin": 0.1, "all methods": {"on_each_member's_sign": {"agree": 2, "disagree": 0, "too_close_to_tell": 1}, "on_each_pair's_order": {"agree": 3, "disagree": 0}}, "RPBE against r²SCAN": {"on_each_member's_sign": {"agree": 2, "disagree": 0, "too_close_to_tell": 1}, "on_each_pair's_order": {"agree": 3, "disagree": 0}, "mean_difference": -0.15, "mean_absolute_difference_as_percent_of_the_mean_size": 16.9, "mean_absolute_difference_in_changes_between_members_as_percent_of_their_mean_size": 5.2}, "PBEsol against r²SCAN": {"on_each_member's_sign": {"agree": 3, "disagree": 0}, "on_each_pair's_order": {"agree": 3, "disagree": 0}, "mean_difference": 0.07, "mean_absolute_difference_as_percent_of_the_mean_size": 12.4, "mean_absolute_difference_in_changes_between_members_as_percent_of_their_mean_size": 14.1}}}, {"quantity": "N 1s binding energy from the Fermi level, in eV", "methods_and_checks": ["Plane-wave PAW DFT in VASP 6.6.1, as the difference of total energies with and without a core hole, corrected on a surface for the hole's periodic images. Each functional takes the same structure, which r²SCAN+rVV10 in our DFT code relaxed, mostly from a learned potential's proposal. Each element's binding energies are tied to one measured line, so the functionals' agreement on their size shows little, and it's their changes between members that test them. The runs have a frozen core, and on our test molecules r²SCAN's 2p shifts of Al, Si, P and S were on average 6 to 7% larger than all-electron PySCF's, by up to 0.6 eV, and some metals' were off by as large a share or more. A small shift whose initial- and final-state parts nearly cancel can be off by a larger one. A member with unlike atoms of an element gives the sort that its note names. Unless the quantity names an element, that atom can be of another element from one member to the next, as the one that binds comes first. Outside metals each face has its own zero, its vacuum level, so a change of binding energy between faces includes that of their potentials, and spectra wouldn't show it as it stands. Members can differ in their site and coverage, and their own records have the known errors."], "members": [{"member": "Mo(110), with half a layer of O in threefold hollows (2×1)", "note": "1s of N in C2H8NSi, bonded to 2 C and Si, and to Mo of the surface; its sort is unchecked against measurements", "r²SCAN": 399.24, "RPBE": 399.28, "PBEsol": 399.35}, {"member": "Ru(0001), with a quarter layer of O in hcp hollows (2×2)", "note": "1s of N in C2H7NSi, bonded to 2 C and Si; its sort is unchecked against measurements", "r²SCAN": 398.61, "RPBE": 398.66, "PBEsol": 398.75}, {"member": "Ir(111), with a quarter layer of O in fcc hollows (2×2)", "note": "1s of N in C2H7NSi, bonded to 2 C and Si, and to Ir of the surface; its sort is unchecked against measurements", "r²SCAN": 398.61, "RPBE": 398.69, "PBEsol": 398.81}], "agreement": {"margin": 0.1, "all methods": {"on_each_member's_sign": {"agree": 3, "disagree": 0}, "on_each_pair's_order": {"agree": 2, "disagree": 0, "too_close_to_tell": 1}}, "RPBE against r²SCAN": {"on_each_member's_sign": {"agree": 3, "disagree": 0}, "on_each_pair's_order": {"agree": 2, "disagree": 0, "too_close_to_tell": 1}, "mean_difference": 0.0567, "mean_absolute_difference_as_percent_of_the_mean_size": 0.0, "mean_absolute_difference_in_changes_between_members_as_percent_of_their_mean_size": 6.3}, "PBEsol against r²SCAN": {"on_each_member's_sign": {"agree": 3, "disagree": 0}, "on_each_pair's_order": {"agree": 2, "disagree": 0, "too_close_to_tell": 1}, "mean_difference": 0.15, "mean_absolute_difference_as_percent_of_the_mean_size": 0.0, "mean_absolute_difference_in_changes_between_members_as_percent_of_their_mean_size": 14.3}}}, {"quantity": "shift from free SiH3(NMe2)'s N bonded to 2 C and Si, in eV", "methods_and_checks": ["Plane-wave PAW DFT in VASP 6.6.1, as the difference of total energies with and without a core hole, corrected on a surface for the hole's periodic images. Each functional takes the same structure, which r²SCAN+rVV10 in our DFT code relaxed, mostly from a learned potential's proposal. Each element's binding energies are tied to one measured line, so the functionals' agreement on their size shows little, and it's their changes between members that test them. The runs have a frozen core, and on our test molecules r²SCAN's 2p shifts of Al, Si, P and S were on average 6 to 7% larger than all-electron PySCF's, by up to 0.6 eV, and some metals' were off by as large a share or more. A small shift whose initial- and final-state parts nearly cancel can be off by a larger one. A member with unlike atoms of an element gives the sort that its note names. Unless the quantity names an element, that atom can be of another element from one member to the next, as the one that binds comes first. Outside metals each face has its own zero, its vacuum level, so a change of binding energy between faces includes that of their potentials, and spectra wouldn't show it as it stands. Members can differ in their site and coverage, and their own records have the known errors."], "members": [{"member": "Mo(110), with half a layer of O in threefold hollows (2×1)", "note": "1s of N in C2H8NSi, bonded to 2 C and Si, and to Mo of the surface; counted from free SiH3(NMe2)'s N bonded to 2 C and Si; its sort is unchecked against measurements", "r²SCAN": -0.01, "RPBE": -0.13, "PBEsol": 0.0}, {"member": "Ru(0001), with a quarter layer of O in hcp hollows (2×2)", "note": "1s of N in C2H7NSi, bonded to 2 C and Si; counted from free SiH3(NMe2)'s N bonded to 2 C and Si; its sort is unchecked against measurements", "r²SCAN": -0.52, "RPBE": -0.63, "PBEsol": -0.45}, {"member": "Ir(111), with a quarter layer of O in fcc hollows (2×2)", "note": "1s of N in C2H7NSi, bonded to 2 C and Si, and to Ir of the surface; counted from free SiH3(NMe2)'s N bonded to 2 C and Si; its sort is unchecked against measurements", "r²SCAN": -0.02, "RPBE": -0.15, "PBEsol": 0.03}], "agreement": {"margin": 0.1, "all methods": {"on_each_member's_sign": {"agree": 1, "disagree": 0, "too_close_to_tell": 2}, "on_each_pair's_order": {"agree": 2, "disagree": 0, "too_close_to_tell": 1}}, "RPBE against r²SCAN": {"on_each_member's_sign": {"agree": 1, "disagree": 0, "too_close_to_tell": 2}, "on_each_pair's_order": {"agree": 2, "disagree": 0, "too_close_to_tell": 1}, "mean_difference": -0.12, "mean_absolute_difference_as_percent_of_the_mean_size": 65.5, "mean_absolute_difference_in_changes_between_members_as_percent_of_their_mean_size": 3.9}, "PBEsol against r²SCAN": {"on_each_member's_sign": {"agree": 1, "disagree": 0, "too_close_to_tell": 2}, "on_each_pair's_order": {"agree": 2, "disagree": 0, "too_close_to_tell": 1}, "mean_difference": 0.0433, "mean_absolute_difference_as_percent_of_the_mean_size": 23.6, "mean_absolute_difference_in_changes_between_members_as_percent_of_their_mean_size": 11.8}}}, {"quantity": "C 1s binding energy from the Fermi level, in eV", "methods_and_checks": ["Plane-wave PAW DFT in VASP 6.6.1, as the difference of total energies with and without a core hole, corrected on a surface for the hole's periodic images. Each functional takes the same structure, which r²SCAN+rVV10 in our DFT code relaxed, mostly from a learned potential's proposal. Each element's binding energies are tied to one measured line, so the functionals' agreement on their size shows little, and it's their changes between members that test them. The runs have a frozen core, and on our test molecules r²SCAN's 2p shifts of Al, Si, P and S were on average 6 to 7% larger than all-electron PySCF's, by up to 0.6 eV, and some metals' were off by as large a share or more. A small shift whose initial- and final-state parts nearly cancel can be off by a larger one. A member with unlike atoms of an element gives the sort that its note names. Unless the quantity names an element, that atom can be of another element from one member to the next, as the one that binds comes first. Outside metals each face has its own zero, its vacuum level, so a change of binding energy between faces includes that of their potentials, and spectra wouldn't show it as it stands. Members can differ in their site and coverage, and their own records have the known errors."], "members": [{"member": "Mo(110), with half a layer of O in threefold hollows (2×1)", "note": "1s of C in C2H8NSi, bonded to 3 H and N; its sort is unchecked against measurements", "r²SCAN": 285.79, "RPBE": 285.8, "PBEsol": 285.7}, {"member": "Ru(0001), with a quarter layer of O in hcp hollows (2×2)", "note": "1s of C in C2H7NSi, bonded to 3 H and N; its own record has a doubt; its sort is unchecked against measurements. With a hole in every cell the work function is under 2 eV, so the species probably draws too many electrons.", "r²SCAN": 285.92, "RPBE": 286.02, "PBEsol": 285.88}, {"member": "Ir(111), with a quarter layer of O in fcc hollows (2×2)", "note": "1s of C in C2H7NSi, bonded to 3 H and N; its sort is unchecked against measurements", "r²SCAN": 284.88, "RPBE": 284.93, "PBEsol": 284.85}], "agreement": {"margin": 0.1, "all methods": {"on_each_member's_sign": {"agree": 3, "disagree": 0}, "on_each_pair's_order": {"agree": 3, "disagree": 0}}, "RPBE against r²SCAN": {"on_each_member's_sign": {"agree": 3, "disagree": 0}, "on_each_pair's_order": {"agree": 3, "disagree": 0}, "mean_difference": 0.0533, "mean_absolute_difference_as_percent_of_the_mean_size": 0.0, "mean_absolute_difference_in_changes_between_members_as_percent_of_their_mean_size": 8.7}, "PBEsol against r²SCAN": {"on_each_member's_sign": {"agree": 3, "disagree": 0}, "on_each_pair's_order": {"agree": 3, "disagree": 0}, "mean_difference": -0.0533, "mean_absolute_difference_as_percent_of_the_mean_size": 0.0, "mean_absolute_difference_in_changes_between_members_as_percent_of_their_mean_size": 5.8}}}, {"quantity": "shift from free SiH3(NMe2)'s C bonded to 3 H and N, in eV", "methods_and_checks": ["Plane-wave PAW DFT in VASP 6.6.1, as the difference of total energies with and without a core hole, corrected on a surface for the hole's periodic images. Each functional takes the same structure, which r²SCAN+rVV10 in our DFT code relaxed, mostly from a learned potential's proposal. Each element's binding energies are tied to one measured line, so the functionals' agreement on their size shows little, and it's their changes between members that test them. The runs have a frozen core, and on our test molecules r²SCAN's 2p shifts of Al, Si, P and S were on average 6 to 7% larger than all-electron PySCF's, by up to 0.6 eV, and some metals' were off by as large a share or more. A small shift whose initial- and final-state parts nearly cancel can be off by a larger one. A member with unlike atoms of an element gives the sort that its note names. Unless the quantity names an element, that atom can be of another element from one member to the next, as the one that binds comes first. Outside metals each face has its own zero, its vacuum level, so a change of binding energy between faces includes that of their potentials, and spectra wouldn't show it as it stands. Members can differ in their site and coverage, and their own records have the known errors."], "members": [{"member": "Mo(110), with half a layer of O in threefold hollows (2×1)", "note": "1s of C in C2H8NSi, bonded to 3 H and N; counted from free SiH3(NMe2)'s C bonded to 3 H and N; its sort is unchecked against measurements", "r²SCAN": -0.66, "RPBE": -0.78, "PBEsol": -0.68}, {"member": "Ru(0001), with a quarter layer of O in hcp hollows (2×2)", "note": "1s of C in C2H7NSi, bonded to 3 H and N; counted from free SiH3(NMe2)'s C bonded to 3 H and N; its own record has a doubt; its sort is unchecked against measurements. With a hole in every cell the work function is under 2 eV, so the species probably draws too many electrons.", "r²SCAN": -0.42, "RPBE": -0.43, "PBEsol": -0.35}, {"member": "Ir(111), with a quarter layer of O in fcc hollows (2×2)", "note": "1s of C in C2H7NSi, bonded to 3 H and N; counted from free SiH3(NMe2)'s C bonded to 3 H and N; its sort is unchecked against measurements", "r²SCAN": -0.96, "RPBE": -1.08, "PBEsol": -0.95}], "agreement": {"margin": 0.1, "all methods": {"on_each_member's_sign": {"agree": 3, "disagree": 0}, "on_each_pair's_order": {"agree": 3, "disagree": 0}}, "RPBE against r²SCAN": {"on_each_member's_sign": {"agree": 3, "disagree": 0}, "on_each_pair's_order": {"agree": 3, "disagree": 0}, "mean_difference": -0.0833, "mean_absolute_difference_as_percent_of_the_mean_size": 12.3, "mean_absolute_difference_in_changes_between_members_as_percent_of_their_mean_size": 20.4}, "PBEsol against r²SCAN": {"on_each_member's_sign": {"agree": 3, "disagree": 0}, "on_each_pair's_order": {"agree": 3, "disagree": 0}, "mean_difference": 0.02, "mean_absolute_difference_as_percent_of_the_mean_size": 4.9, "mean_absolute_difference_in_changes_between_members_as_percent_of_their_mean_size": 16.7}}}, {"quantity": "shift from the substrate's own line, of a surface atom that the species has changed, in eV", "methods_and_checks": ["Plane-wave PAW DFT in VASP 6.6.1, as the difference of total energies with and without a core hole, corrected on a surface for the hole's periodic images. Each functional takes the same structure, which r²SCAN+rVV10 in our DFT code relaxed, mostly from a learned potential's proposal. Each element's binding energies are tied to one measured line, so the functionals' agreement on their size shows little, and it's their changes between members that test them. The runs have a frozen core, and on our test molecules r²SCAN's 2p shifts of Al, Si, P and S were on average 6 to 7% larger than all-electron PySCF's, by up to 0.6 eV, and some metals' were off by as large a share or more. A small shift whose initial- and final-state parts nearly cancel can be off by a larger one. A member with unlike atoms of an element gives the sort that its note names. Unless the quantity names an element, that atom can be of another element from one member to the next, as the one that binds comes first. Outside metals each face has its own zero, its vacuum level, so a change of binding energy between faces includes that of their potentials, and spectra wouldn't show it as it stands. Members can differ in their site and coverage, and their own records have the known errors."], "members": [{"member": "Mo(110), with half a layer of O in threefold hollows (2×1)", "note": "3d5/2 of surface Mo bonded to O and 10 Mo, and to N of the species; its sort is unchecked against measurements", "r²SCAN": 0.0, "RPBE": -0.04, "PBEsol": -0.02}, {"member": "Ru(0001), with a quarter layer of O in hcp hollows (2×2)", "note": "3d5/2 of surface Ru bonded to H and 9 Ru, and to Si of the species; its sort is unchecked against measurements", "r²SCAN": -0.3, "RPBE": -0.28, "PBEsol": -0.3}, {"member": "Ir(111), with a quarter layer of O in fcc hollows (2×2)", "note": "4f7/2 of surface Ir bonded to 9 Ir, and to N of the species; its sort is unchecked against measurements", "r²SCAN": -0.04, "RPBE": -0.05, "PBEsol": -0.05}], "agreement": {"margin": 0.1, "all methods": {"on_each_member's_sign": {"agree": 1, "disagree": 0, "too_close_to_tell": 2}, "on_each_pair's_order": {"agree": 2, "disagree": 0, "too_close_to_tell": 1}}, "RPBE against r²SCAN": {"on_each_member's_sign": {"agree": 1, "disagree": 0, "too_close_to_tell": 2}, "on_each_pair's_order": {"agree": 2, "disagree": 0, "too_close_to_tell": 1}, "mean_difference": -0.01, "mean_absolute_difference_as_percent_of_the_mean_size": 20.6, "mean_absolute_difference_in_changes_between_members_as_percent_of_their_mean_size": 20.0}, "PBEsol against r²SCAN": {"on_each_member's_sign": {"agree": 1, "disagree": 0, "too_close_to_tell": 2}, "on_each_pair's_order": {"agree": 2, "disagree": 0, "too_close_to_tell": 1}, "mean_difference": -0.01, "mean_absolute_difference_as_percent_of_the_mean_size": 8.8, "mean_absolute_difference_in_changes_between_members_as_percent_of_their_mean_size": 6.7}}}]}